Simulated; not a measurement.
{"formula": "YCo3O6", "space_group": "C2/m", "property": "point defect", "of": {"defect": "Co on Y's site"}, "method": {"name": "r²SCAN supercell at one k-point, searched from several starting structures in PBEsol, corrected for its size, and set against HSE06's band edges", "program": "VASP 6.6.1, with our DFT code for the band edges and the permittivity, and pydefect 0.10.1 for the correction"}, "notes": ["Charges from +2 to −2 were calculated, in a supercell of 80 atoms whose images lie 9.8 Å apart. There, at one mean-value k-point, away from Γ, VASP relaxed 25 defect structures with PBEsol, and then, with r²SCAN, the best at each charge that the defect held. A relaxation stops, often at its first step in the second functional, once it is predicted to gain under 4 meV more in the first or 8 meV in the second, and that gain is counted. One that runs out of steps may have up to 50 meV left. The size correction (after Kumagai and Oba) uses a static permittivity of 11.2 to 11.6 by axis.", "The remaining notes are on the crystal's structure and ground state.", "The gap in r²SCAN is typically 20 to 30% too narrow, by our tests."], "caution": "Some of these results are doubtful; see the notes after them.", "structure": {"cell": {"a": 4.881, "b": 8.448, "c": 5.452, "beta": 107.28}, "sites": [["Y", "2a", 0, 0, 0], ["Co", "2d", 0, 0.5, 0.5], ["Co", "4h", 0, 0.1682, 0.5], ["O", "4i", 0.2277, 0, 0.6907], ["O", "8j", 0.2319, 0.3345, 0.6928]], "relaxed_in": "r²SCAN", "starting_structure": "a guess, made by putting other elements into another crystal's structure, and relaxing or resizing it with learned potentials"}, "values": {"host_band_gap_eV": 4.17, "stable_charges": [0, -1, -2], "further_charges_may_be_stable": true, "transition_levels": [{"charges": "0/-1", "above_valence_band_eV": null, "below_conduction_band_eV": null}, {"charges": "-1/-2", "above_valence_band_eV": 3.72, "below_conduction_band_eV": 0.45}], "formation_energy_with_fermi_level_at_valence_band_top_eV": {"+1": 2.56, "0": null, "-1": 3.48, "-2": 7.2}, "formation_energy_with_fermi_level_in_mid_gap_eV": 1.4, "growth_for_these_energies": {"chemical_potentials_from_elements_at_0_K_eV": {"Co": -2.14, "Y": -8.58}, "in_equilibrium_with": ["the phases into which the crystal would decompose, in its place", "solid Co₂O₃ (structure by analogy)", "solid YCoO₃ from the Materials Project", "solid Co₃O₄ from the Materials Project"]}, "unpaired_electrons": {"0": 4, "-1": 3, "-2": 2}}, "ground_state": {"method": "r²SCAN", "program": "our DFT code", "energy_above_hull_meV_per_atom": 5, "magnetic_order": "none"}, "notes_on_the_results": {"notes": ["Aligned by the mean electrostatic potential, HSE06's valence-band top lies 1.58 eV below r²SCAN's, and its conduction-band bottom 0.77 eV above r²SCAN's, whose gap is 1.82 eV with the supercell's settings. Unless it is said below, a deep level stays put while those edges move, so its depth changes by that edge's shift.", "It isn't clear whether one of its orbitals shifts with a band edge from r²SCAN to HSE06, which leaves its donor level (between 3.71 and 4.17 eV below the conduction-band bottom) and its acceptor level (between 0.46 and 1.79 eV above the valence-band top) unsettled.", "At a charge of 0, with four unpaired electrons and 68% of the atoms' spin on one Co, it has 6 O at 2.19 to 2.22 Å, where Y had 6 O at 2.28 Å. At a charge of −1, with three unpaired electrons and 89% of the atoms' spin on one Co, it has 6 O at 2.19 to 2.22 Å, where Y had 6 O at 2.28 Å. At a charge of −2, with two unpaired electrons and 77% of the atoms' spin on one Co, it has 6 O at 2.15 to 2.28 Å, where Y had 6 O at 2.28 Å.", "By these energies the crystal can't form from O₂ at 1000 K and 1 bar (−1.10 eV for O), so, of the growths that its competing phases allow, the one that needs the least of that gas is taken, whether or not it is the best. These energies put the crystal 5 meV per atom above its competing phases of other formulas, which is within the functional's error, so it is taken as level with them, which narrows the chemical potentials' range or fixes them.", "At a charge of 0 the defect can capture an electron from the conduction-band bottom, which frees 2.38 eV. Its luminescence isn't settled, since its level (0/−1) turns on whether one of its orbitals moves with a band edge, which is in doubt, so these numbers are only for information. The atoms then move, by 0.4 amu^½ Å in mass-weighted distance, and give 0.17 eV to phonons, so the emission peaks at 2.20 eV. Of that relaxation, 0.13 eV is the correction for the cell's size, mostly for the ions' polarisation beyond it. The motion and its forces are only those within the cell. They relax too little within the cell for the phonons' energy to be told from noise, but by a classical estimate the band is 0.22 eV wide at half its height at 300 K. As it came, that energy is 62 meV, for a Huang–Rhys factor of 2.8, which is only for information. The two states' parabolas cross 7.0 eV up, which is the classical barrier to capture without light. Any error in HSE06's gap passes into these energies.", "Where Co has a partly filled d or f shell, its levels are less sure, since r²SCAN misplaces such a shell. At a charge of +1 a state with five unpaired electrons lay lowest in PBEsol, but had some of its charge in a band. So the one that was kept, with one unpaired electron, may be an excited state, and that charge more stable than it seems. This method has missed carriers that trap themselves on low-spin Co in its oxides, so it may miss one on Co here, and a level near a band edge may in truth be deeper.", "These numbers aren't settled, and are only for information. With the Fermi level at the valence-band top, the formation energy came out at 1.69 eV at a charge of 0. Counted from the valence-band top, the runs put the level (0/−1) at 1.79 eV.", "With the Fermi level less than 0.69 eV below the conduction-band bottom its energy is below zero, so it would form until it had pushed the Fermi level back.", "At a charge of +1, where it isn't stable, the last carriers may be the band's own, which only so small a cell holds near the defect. The level (−1/−2) lies inside r²SCAN's own conduction band, and would leave the gap if it moved with that edge to HSE06's. An electron that might trap itself beside it wasn't sought. Only the nearest neighbours are listed, so longer bonds may be left out. The host's Co may turn high-spin beside a defect, which wasn't sought, so lower states may have been missed. HSE06 may make the gap of a non-magnetic compound of Co far too wide, as it does pyrite's by over 1 eV, so levels may lie nearer one edge or both than is given. The edges' error also passes into the formation energies of charged states, and of those with a shallow or localised carrier."], "on_the_method": {"known_error": "This sort of defect wasn't checked systematically, but donors' levels deeper than 0.1 eV were 0.4 eV from measured ones on average, and anion vacancies' 0.6 eV; formation energies were 0.5 eV off for Schottky and Frenkel pairs, nearly all in halides, and a like calculation of neutral oxygen vacancies was 0.8 eV off."}}, "run_times": {"this_property": ["Our DFT code, r²SCAN single point (10 atoms, 100 k-points): 6 s on 4 vCPUs (Intel Xeon).", "Our DFT code, HSE06 single point with band energies (10 atoms, 100 k-points, bands at 9 k-points): 79 s on 16 vCPUs (Intel Xeon).", "Our DFT code, r²SCAN single point with band energies (10 atoms, 180 k-points, bands at 4 k-points): 9 s on 4 vCPUs (Intel Xeon).", "Our DFT code, r²SCAN DFPT Γ-point phonons, permittivity and Born charges with their ground state (10 atoms, 180 k-points, further k-points of its own for the field's response): 33 s on 16 vCPUs (Intel Xeon).", "pydefect, finite-size charge corrections, 29 runs: 1 to 3 s each on 4 vCPUs (AMD EPYC), summing to 62 s.", "Its runs, timed or not, include those on the perfect crystal, and any on an element, but not those behind its hull of competing phases."]}}